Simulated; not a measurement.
{"formula": "C8H12FeKN8", "space_group": "C2/c", "property": "magnetic ground state among collinear orders", "method": {"name": "r²SCAN+rVV10", "program": "dft", "known_error": "On insulators without a U in our tests, it told rightly whether a magnet has a net moment or is an antiferromagnet in 124 of 135, missed measured ordered moments by 0.4 μB on average, and gave an order to 9 of 22 that really have none. Its competing phases and elements may have used one too. Put on one zero, their energies agreed within 0.13 meV per atom in nine of ten, but about one magnetic run in fifty ended in another state."}, "notes": ["The moments are spins alone, and a site's is that within a sphere whose radius is about 0.4 of its atom's shortest bond.", "Without a U, the gap in r²SCAN+rVV10 of a compound with moments on an open d shell can be several times too narrow."], "caution": "Some of these results are doubtful; see the notes after them.", "values": {"magnetic_order": "ferromagnetic", "kind_of_order_is_decided_in_this_method": false, "net_moment_μB_per_formula_unit": 1.0, "magnetisation_T": 0.035, "site_moments_μB": {"Fe": 0.87}, "list_of_orders": [{"order": "parallel spins", "energy_meV_per_magnetic_atom": 0}, {"order": "spins opposed in none of the Fe–Fe pairs at 7.69 Å, none at 7.73 Å and half at 7.77 Å", "energy_meV_per_magnetic_atom": 0.0}, {"order": "spins opposed in none of the Fe–Fe pairs at 7.69 Å, none at 7.73 Å and all at 7.77 Å", "energy_meV_per_magnetic_atom": 0.1}, {"order": "spins opposed in all of the Fe–Fe pairs at 7.69 Å, half at 7.73 Å and half at 7.77 Å", "energy_meV_per_magnetic_atom": 0.1}]}, "structure": {"cell": {"a": 13.41, "b": 7.689, "c": 13.509, "beta": 108.28}, "sites": [["K", "4e", 0, 0.2049, 0.25], ["Fe", "4c", 0.25, 0.25, 0], ["C", "8f", 0.0869, 0.3748, 0.6447], ["C", "8f", 0.1294, 0.2, 0.0417], ["C", "8f", 0.1959, 0.1208, 0.8738], ["C", "8f", 0.1902, 0.4646, 0.9368], ["N", "8f", 0.0552, 0.171, 0.0661], ["N", "8f", 0.1348, 0.2265, 0.6064], ["N", "8f", 0.1648, 0.0395, 0.7975], ["N", "8f", 0.1549, 0.4033, 0.3996], ["H", "8f", 0.0147, 0.3297, 0.6568], ["H", "8f", 0.0836, 0.1823, 0.5368], ["H", "8f", 0.0695, 0.4778, 0.5867], ["H", "8f", 0.1494, 0.1271, 0.6607], ["H", "8f", 0.1417, 0.4211, 0.7175], ["H", "8f", 0.2045, 0.2588, 0.5952]], "relaxed_in": "r²SCAN+rVV10", "starting_structure": "a measured one from the Crystallography Open Database"}, "ground_state": {"method": "r²SCAN+rVV10", "program": "dft", "energy_above_hull_meV_per_atom": 181}, "notes_on_the_results": {"notes": ["By their coarse meshes of k-points, the list's energies can be several meV off.", "Its volume ends 6% smaller than in the measured structure from which it began.", "The magnetic order is undecided, since the lowest states are too close to rank with confidence. One of them has opposed spins and no net moment, and the values are for another. The spins lie 7.7 Å or more apart and hardly couple, so they would be paramagnetic at all but the lowest temperatures.", "This is the lowest state found from eight collinear starts. The list's distances and energies, per Fe, are from rougher runs with fewer k-points, on the structure relaxed from parallel spins. With the full k-points, and relaxed only where that promised a gain, the best other state of short period lies 0.1 meV per Fe higher. An order that turns over less often, as with two layers up and two down, lies closer to parallel spins, at 0.0 meV per Fe with the full k-points, but isn't counted as the best other state. In the rougher runs, an opposed order at +0.1 meV per Fe has a gap in r²SCAN+rVV10 that is 0.08 eV wider than parallel spins'. The list leaves out further states, from +0.1 up."]}}